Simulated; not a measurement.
{"formula": "Rb2Ni2PtSe4", "space_group": "Fmmm", "property": "band gap", "method": {"name": "HSE06, without phonons or spin–orbit coupling, but for the values that name the coupling", "program": "dft", "known_error": "In our tests on eight compounds of Cr, Fe, Co or Ni without moments, HSE06's gap was always wider than the measured one, by 0.5 to 2.3 eV, about as much as it lay above plain r²SCAN's."}, "notes": ["HSE06's band edges were sought on its k-mesh, at points where the ground state's bands lie at or near their edges, and where its own levels pointed to a narrower gap. So a place that symmetry doesn't fix is usually taken from those bands, and is only rough.", "The change that spin–orbit coupling makes to the gap is from HSE06 made self-consistent with it.", "Coordinates of k are in the reciprocal axes of the conventional cell."], "values": {"band_gap_eV": 1.75, "gap_type": "indirect", "valence_top_at": "near k = (0.2, 1, 0.2)", "conduction_bottom_at": "near k = (0.18, 0.61, 1)", "least_direct_gap_eV": 1.98, "least_direct_gap_at": "zone-boundary point k = (0, 1, 0)", "band_gap_with_spin_orbit_eV": 1.72, "least_direct_gap_with_spin_orbit_eV": 1.91}, "structure": {"cell": {"a": 6.036, "b": 11.022, "c": 13.326}, "sites": [["Rb", "8i", 0, 0, 0.3483], ["Ni", "8e", 0.25, 0.25, 0], ["Pt", "4a", 0, 0, 0], ["Se", "16m", 0, 0.1726, 0.117]], "relaxed_in": "r²SCAN+rVV10", "starting_structure": "a calculated one from the Open Quantum Materials Database"}, "ground_state": {"method": "r²SCAN+rVV10", "program": "dft", "energy_above_hull_meV_per_atom": 9, "band_gap_eV": 0.84, "band_gap_with_spin_orbit_eV": 0.83, "magnetic_order": "none"}, "run_times": {"this_property": ["HSE06 single point with band energies, 2 runs (9 atoms): 13 s (3×3×3 k-mesh, bands at 4 k-points) and 49 s (5×5×5 k-mesh, bands at 11 k-points) on 16 vCPUs (Intel Xeon).", "HSE06+SOC single point with band energies (9 atoms, 3×3×3 k-mesh, bands at 4 k-points): 2.3 min on 16 vCPUs (Intel Xeon).", "Together these used 53 vCPU-minutes."]}}